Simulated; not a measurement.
{"compound": "W(C11H11)(allyl)(CO)2", "formula": "C16H16O2W", "g_per_mol": 424.1, "ligands_with_charges_guessed_from_their_bond_lengths": {"C11H11": "Cc1ccc(C)[c-]2cccc12, bound by 5 C in the start", "allyl": "C=C[CH2-], bound by 3 C in the start", "CO": "[C-]#[O+], bound by 1 C in the start"}, "crystal": "This packing is hypothetical. The start is the measured structure of Mo(C11H11)(allyl)(CO)2 (at 150 K, Honzíček et al., 2013, doi:10.1021/om400305z; COD 4089501), with its Mo replaced by W. A real crystal of the compound, if there is one, may pack or join in another way, which would probably make it less volatile. As it's used here, it's in P2_1/c and is made of molecules, with 4 C16H16O2W in a primitive cell.", "method": "Plane-wave PAW DFT in VASP 6.6.1, at 520 eV, without spin–orbit coupling. rev-vdW-DF2 relaxed the crystal, with its cell and in its starting symmetry unless a mode at Γ proved clearly unstable, and the free molecule. r²SCAN-D4, r²SCAN+rVV10 and, in all but the dearest crystals, PBE0-D4 are single points on those structures. The compound is taken to stay this crystal and to evaporate whole: melting, other crystal forms, the loss of a ligand and decomposition weren't calculated, so a value doesn't show that it can be sublimed. Each molecule is in a cube that keeps it over 9 Å from its images, with a dipole correction. The crystal's k-mesh is 2×2×2 for its energies, in a primitive cell of 9.1×11.5×13.6 Å, and repeats over at least 10.5 Å for its relaxation. PBE0's exact exchange is cut off at 7 Å in both phases. No larger or smaller molecule was tried in the vapour. Its vibrations weren't calculated, so it has no vapour pressure, and the crystal's stability is untested.", "known_errors": ["In a check against measurements, rev-vdW-DF2 met our marks for enthalpies and temperatures, but missed our mark for changes between like compounds. They're mostly halides, carbonyls, cyclopentadienyls and β-diketonates, with no amide or alkoxide. Some vibrations, single points and gases' shapes were redone after its first scores.", "On 69 measured crystals the enthalpy's mean error was 13% in rev-vdW-DF2, 13% in r²SCAN-D4, 19% in r²SCAN+rVV10 and 11% in PBE0-D4, with biases of +8%, +3%, +17% and +3%. Part of that is the measurements', as two of one compound differ by 13% on average, in the 39 that have several. In rev-vdW-DF2 the change between 92 like pairs was off by 14 kJ/mol (81% of its mean size), with the right sign in 40 of the 53 changes of 10 kJ/mol or more.", "On 29, the kelvins at which a measured pressure is reached were off by 8%, 12%, 8% and 12%, in that order of methods, and the pressures by a mean 1.0, 1.6, 1.0 and 1.7 powers of ten. For the 16 metal-organics, hypothetical packings included, log10 of the calculated pressure over the measured one averaged +1.2, +1.9, +0.1 and +2.4, and 9 M(acac)3's entropies of sublimation were 12 to 20% too high, which r²SCAN+rVV10's high enthalpies offset.", "Hypothetical packings were off by 24% in 25 enthalpies and 15% in 6 temperatures, in rev-vdW-DF2. The worst temperature, ZrBr4's, was off by -44%.", "A second DFT program, our DFT code, repeated 44 early crystals' static energies on the same structures. It differed by a mean 1.5% in r²SCAN+rVV10, but was always lower in rev-vdW-DF2: by 4 to 7% for compounds with carbon, and by up to 18% for halides.", "In small crystals, 680 eV (six tested) or finer grids (five) moved the static energies by 0.6% at most. Another 3 Å on the least vacuum and the mesh's least repeat (eleven) moved them by up to 0.3%, or 2% in SbI3. A larger cell for the vibrations moved six crystals' entropies by up to 1.6%, and their lowest optical modes by up to 7%, but in 39 whose first cell had forces of over 0.04 eV/Å it moved the entropy by up to 6%, and in 17 of those a low mode by 10 to 58%. ", "For a random 30 early molecules of over 35 atoms, a longer search of the gas's shapes, from another seed, gained at most 0.6 kJ/mol (0.3% of the static energy). "], "spin": {"net_unpaired_electrons": "0", "about": "No other spin of the crystal's own molecule was calculated."}, "sublimation": [{"change": "W(C11H11)(allyl)(CO)2, crystal → W(C11H11)(allyl)(CO)2, gas", "static_energy_kJ_per_mol": {"rev-vdW-DF2": 122.8, "r²SCAN-D4": 112.9, "r²SCAN+rVV10": 127.7, "PBE0-D4": 111.4, "range": "16.3 kJ/mol, 14% of their mean size"}, "enthalpy_at_298_K_kJ_per_mol_guessed_as_2RT_less": {"rev-vdW-DF2": 117.9, "r²SCAN-D4": 108.0, "r²SCAN+rVV10": 122.8, "PBE0-D4": 106.4, "range": "16.4 kJ/mol, 14% of their mean size"}}], "parts_of_the_first_static_energy_kJ_per_mol": {"parting_the_rigid_molecules_in_rev-vdW-DF2": 125.6, "their_relaxing_in_the_gas_in_rev-vdW-DF2": -2.7, "the_D4_term_of_r²SCAN-D4": 67.7, "the_D4_term_of_PBE0-D4": 111.7}, "in_rev-vdW-DF2": {"mean_bonds_Å": {"relaxed_crystal": {"W–C": 2.264}, "gas": {"W–C": 2.265}}, "crystal": {"density_g_per_cm3": 2.057, "short_contacts_between_molecules_Å": {"C···H": 2.5, "O···H": 2.29, "C···C": 3.35}, "space_group": "P2_1/c", "hall_symbol": "-P 2ybc", "cell_Å_and_degrees": [9.102, 13.604, 12.542, 90.0, 118.146, 90.0], "fractional_sites": "W 0.5870 0.1234 0.7615; O 0.3349 0.2610 0.7924; O 0.2657 0.0052 0.5951; C 0.4294 0.2085 0.7798; C 0.3868 0.0515 0.6561; C 0.0848 0.1943 0.9002; C 0.0797 0.1106 0.8306; C 0.9795 0.2055 0.9506; C 0.9677 0.0345 0.8062; C 0.9811 0.2937 0.0227; C 0.9592 0.9473 0.7305; C 0.5913 0.2797 0.6834; C 0.5750 0.1286 0.5706; C 0.6716 0.2058 0.6487; C 0.6640 0.0200 0.9262; C 0.7421 0.1130 0.9708; C 0.7293 0.9780 0.8527; C 0.8664 0.1266 0.9318; C 0.8589 0.0422 0.8586; H 0.1750 0.2522 0.9130; H 0.1672 0.1069 0.7938; H 0.0230 0.2737 0.1180; H 0.8553 0.3258 0.9876; H 0.0649 0.3512 0.0211; H 0.0495 0.9538 0.6957; H 0.8336 0.9396 0.6523; H 0.9836 0.8783 0.7825; H 0.4659 0.3036 0.6179; H 0.6680 0.3350 0.7497; H 0.6401 0.0693 0.5514; H 0.4496 0.1442 0.4983; H 0.8081 0.2026 0.6926; H 0.5699 0.9863 0.9446; H 0.7184 0.1619 0.0296; H 0.6962 0.9071 0.8073"}, "gas": {"W(C11H11)(allyl)(CO)2": {"search": "The learned potential OrbMol-v2 relaxed 32 shaken starts, with any groups turned, and no other isomer tried. DFT relaxed the shape that it has in the crystal's start, and the potential's lowest. They ended within 0.3 kJ/mol. One ring was then turned halfway to its next atom and it was relaxed again, which gained under 0.3 kJ/mol, if anything.", "ligand_atoms_at_bonding_distance": "W has 10 C", "dipole_D": 5.66, "structure_Å": "W 0.222 -0.561 -0.108; O 2.625 -2.358 0.753; O -0.312 -2.994 -1.990; C 1.708 -1.692 0.437; C -0.116 -2.087 -1.266; C -1.127 2.956 1.576; C -2.153 2.734 0.617; C 0.172 2.523 1.390; C -1.929 2.069 -0.573; C 1.263 2.742 2.396; C -3.004 1.819 -1.589; C -0.087 -1.055 2.157; C -1.859 -1.438 0.502; C -1.282 -0.626 1.518; C 1.378 0.732 -1.645; C 1.662 1.263 -0.347; C -0.017 0.900 -1.915; C 0.452 1.851 0.164; C -0.596 1.625 -0.815; H -1.380 3.488 2.498; H -3.159 3.103 0.836; H 2.061 3.382 1.985; H 1.737 1.788 2.682; H 0.875 3.220 3.306; H -3.981 2.170 -1.230; H -3.086 0.744 -1.824; H -2.781 2.335 -2.538; H 0.067 -2.116 2.365; H 0.394 -0.374 2.864; H -2.720 -1.047 -0.045; H -1.828 -2.526 0.595; H -1.663 0.386 1.691; H 2.102 0.273 -2.313; H 2.640 1.291 0.128; H -0.527 0.606 -2.829"}}}, "run_times": ["r²SCAN single point on a molecule, to choose its spin, in VASP (35 atoms): 52 s on 16 vCPUs (AMD EPYC).", "rev-vdW-DF2 relaxation of a crystal and its cell in VASP (140 atoms): 2,113 s on 16 vCPUs (AMD EPYC).", "single points on a crystal, up to r²SCAN+rVV10, in VASP (140 atoms): 998 s on 16 vCPUs (AMD EPYC).", "single points on a crystal, up to PBE0, in VASP (140 atoms): 6,767 s on 32 vCPUs (AMD EPYC).", "rev-vdW-DF2 single point on a molecule in its crystal's shape, in VASP (35 atoms): 118 s on 16 vCPUs (Intel Xeon).", "a search of a molecule's shapes, with the learned potential OrbMol-v2 (35 atoms): 174 s on 8 vCPUs (AMD EPYC).", "rev-vdW-DF2 relaxation of a molecule in VASP, 3 runs (35 atoms): 1,340 to 1,582 s each on 16 vCPUs (AMD EPYC).", "single points on a molecule, up to r²SCAN+rVV10, in VASP (35 atoms): 384 s on 16 vCPUs (AMD EPYC).", "single points on a molecule, up to PBE0, in VASP (35 atoms): 384 s on 16 vCPUs (AMD EPYC)."]}